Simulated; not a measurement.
{"material": "amorphous Si₃N₄", "defect": "Mg in place of Si", "method": "These results are calculated by density functional theory, in the hybrid HSE06 unless a key names another functional. The film is modelled by 6 periodic cells, with no surface, which were chosen from 32 for a low energy, a wide gap and few dangling bonds. First learned NEP potentials quenched them from the melt at about 20 K/ps and a chosen density, with springs against gas molecules, and the learned PET-MAD-S 1.6 annealed those. r²SCAN then aged each by keeping whichever of over 100 local disturbances lowered it, and r²SCAN+rVV10 relaxed it to zero stress. Plain r²SCAN then relaxed its atoms once more. Each site is a random Si atom of a cell. The film only relaxes about the defect, and isn't melted or annealed with it, so an impurity that was there during growth may be bonded otherwise. Our plane-wave PAW DFT code relaxed each charge at fixed volume and spin, first in r²SCAN (500 eV) from distorted starts and from the neighbouring charges' structures, and then in HSE06 (450 eV) from the best of those, at Γ. Spin–orbit coupling and zero-point motion are left out. Charged cells have Kumagai and Oba's correction, and vertical levels that of Gake et al., both in our own code, with the film's dielectric constants from perturbation theory in r²SCAN, at Γ in one to three of its cells.", "known_error": "In our tests, mostly on vacancies, H and main-group guests in oxides and nitrides, a site's thermodynamic level in HSE06 moved by 0.05 eV in VASP at the same structures (root mean square), by 0.2 in a cell four times as large, and by 0.2 with 60% more starts, which moved a mean of six sites by 0.1. Most hardly moved, and a few by 1 eV or more. Those starts moved HSE06's vertical levels by 0.4 eV, and formation energies in both HSE06 and r²SCAN by 0.2, apart from two sites in Si₃N₄. Where we compared them, HSE06's gaps of such cells lay from about 1.5 eV under measured ones (SiO₂ and AlN) to about 1 over (Nb₂O₅), so whether a level near an edge is in a real film's gap isn't settled.", "check_against_measurements": "We found no measured level of an identified defect in an amorphous nitride. In HSE06, eleven vertical levels in amorphous oxides were 0.9 eV from measured absorption, photoemission and detrapping energies (root mean square), which misses our bar of 0.6, though an absorption also has the attraction that these leave out. The error in a change was 1.2 eV, against 2.1 for predicting none. HSE06's thermodynamic levels in two silicate glasses failed against redox potentials in melts: under 80% of pairs were in order, and changes were worse than predicting none. A melt compensates each charge and these cells don't, and the errors follow the defect's charge, by about 1 eV for each unit.", "definitions": "A level is the Fermi level at which two relaxed charges are equal in energy, whatever barrier lies between them. A vertical level keeps the atoms of its first charge, and has no attraction between electron and hole. Each method's edges are its own highest filled and lowest empty levels of the same cell with nothing added. They can be tail states, and they and the film's own traps can lie on the miscoordinated atoms that a fast quench leaves. U is the level at which a charge gains an electron less that at which it loses one. It is given only at sites where every carrier is on or beside the defect, and the spin on the Mg changes in both steps with no bond between anions made or broken, so its mean needn't be the difference of the mean levels. A carrier counts as spread if under about half of it lies in a sphere of 15 atoms' volume. So small a cell can't hold a shallow, hydrogen-like state. A state with no unpaired electron is spin-restricted. Each method has its own state of each charge, which is the lowest that it found, except that one with a spread carrier has to be 0.7 eV lower to count, and one with a carrier trapped elsewhere 0.5 eV. Charges that weren't tried can be lower, as the film itself can trap further carriers. A bond is any contact within 0.45 Å of the covalent radii's sum that no third atom bridges at over 80°. Formation energies have the Fermi level at the method's own valence edge, and exchange atoms with hcp Mg and Si. They leave out what the glass itself gained, where undoing the defect shows a gain. If the Mg held all the change, its formal valence would be the charge plus 4. An atom's spin or share is that in its Voronoi cell.", "charges_tried": ["0", "−1", "−2"], "site": "3 of 6", "place_angstrom": [4.93, 6.43, 3.76], "bonds_of_the_Si_that_was_there_in_r2scan": "N at 1.74, N at 1.75, N at 1.75, N at 1.92 Å", "the_host_cells_atoms_by_number_of_bonds_in_r2scan": {"N": {"2": 2, "3": 58, "4": 4}, "Si": {"4": 46, "5": 2}}, "structure_before_relaxing_made_from_the_r2scan_host": {"lattice_angstrom": [[10.363, -0.041, -0.136], [-0.044, 10.863, -0.003], [-0.137, -0.004, 10.615]], "positions_angstrom": {"N1": [3.04, 2.51, 8.43], "N2": [-0.09, 9.05, 1.24], "N3": [1.96, 9.87, 6.26], "N4": [-0.07, 11.38, 4.75], "N5": [0.28, 3.41, 8.57], "N6": [6.81, 1.57, 6.49], "N7": [0.49, 6.35, 8.91], "N8": [5.92, 7.85, 3.99], "N9": [4.31, 0.57, 6.84], "N10": [3.05, 3.86, 4.14], "N11": [4.93, 1.54, 4.39], "N12": [10.06, 4.34, 0.41], "N13": [9.51, 6.53, 1.94], "N14": [2.11, 1.58, 4.83], "N15": [7.26, 5.48, 0.38], "N16": [8.99, 7.84, 4.51], "N17": [4.69, 0.67, 9.92], "N18": [4.78, 9.0, 10.05], "N19": [0.64, 0.8, 7.42], "N20": [9.69, 5.72, 6.24], "N21": [2.15, 7.24, 5.91], "N22": [6.83, 2.34, 9.8], "N23": [4.6, 6.34, 0.4], "N24": [0.63, 3.12, 2.92], "N25": [9.13, 1.8, 0.97], "N26": [2.05, 4.66, 6.71], "N27": [8.69, 7.51, 9.84], "N28": [7.23, 5.23, 6.66], "N29": [8.1, 3.93, 2.38], "N30": [4.66, 8.51, 6.81], "N31": [4.69, 3.41, 6.43], "N32": [3.4, 6.92, 8.5], "N33": [0.88, 5.75, 4.14], "N34": [4.54, 5.79, 5.53], "N35": [4.69, 3.61, 0.44], "N36": [1.81, 2.39, 0.62], "N37": [10.05, 8.76, 7.19], "N38": [7.55, 8.2, 1.79], "N39": [2.55, 10.18, 0.77], "N40": [6.65, 3.65, 4.76], "N41": [8.69, -0.62, 2.88], "N42": [6.31, 1.79, 1.8], "N43": [3.6, 1.41, 2.37], "N44": [8.1, 1.71, 3.92], "N45": [7.56, 7.81, 6.54], "N46": [8.73, 0.95, 8.56], "N47": [0.87, 8.62, 3.64], "N48": [9.04, 2.95, 6.47], "N49": [3.75, 7.38, 2.89], "N50": [0.96, 0.48, 2.42], "N51": [7.62, 5.99, 4.08], "N52": [3.59, 9.48, 4.52], "N53": [2.67, 10.45, 8.66], "N54": [5.63, 10.14, 2.57], "N55": [8.56, 5.0, 8.76], "N56": [6.17, 7.05, 8.76], "N57": [2.23, 7.42, 0.35], "N58": [7.39, 10.55, 0.2], "N59": [5.56, 5.2, 2.7], "N60": [2.22, 4.71, 9.71], "N61": [8.18, 10.38, 5.86], "N62": [0.71, 9.08, 9.41], "N63": [2.53, 4.99, 1.76], "N64": [6.62, 9.94, 8.14], "Si65": [9.86, 1.98, 7.73], "Si66": [3.51, 10.14, 10.1], "Si67": [7.54, 6.21, 9.46], "Si68": [3.42, 2.16, 3.93], "Si69": [7.61, 0.29, 7.33], "Si70": [-0.07, 7.1, 3.56], "Si71": [3.61, 1.02, 8.36], "Si72": [1.25, 0.56, 5.87], "Si73": [6.28, 8.32, 7.52], "Si74": [5.98, 10.22, 9.72], "Si75": [1.0, 5.84, 5.91], "Si76": [5.22, 0.94, 2.8], "Si77": [3.81, 9.92, 6.21], "Si78": [7.52, 7.58, 3.44], "Si79": [2.05, 8.69, 4.9], "Si80": [8.7, 0.21, 4.36], "Si81": [7.75, 2.52, 5.39], "Si82": [1.98, 3.71, 8.28], "Si83": [2.07, 6.41, 9.5], "Si84": [8.74, 4.54, 7.14], "Si85": [10.15, 4.77, 9.37], "Si86": [2.92, 3.82, 0.46], "Si87": [9.01, 7.86, 0.9], "Si88": [2.27, 0.89, 1.43], "Si89": [0.0, 9.91, 2.71], "Si90": [6.99, 4.6, 3.44], "Si91": [5.61, 5.08, 0.93], "Si92": [0.8, 1.6, 3.7], "Si93": [5.21, 1.77, 6.05], "Si94": [1.71, 4.5, 3.22], "Si95": [7.26, 9.9, 1.81], "Si96": [1.07, 9.98, 7.97], "Si97": [3.63, 7.11, 6.8], "Si98": [0.2, 2.86, 1.2], "Si99": [5.88, 4.57, 6.0], "Si100": [3.42, 4.32, 5.73], "Si101": [7.94, 2.22, 2.23], "Si102": [5.66, 2.2, 0.15], "Si103": [3.22, 6.58, 1.46], "Si104": [8.75, 5.05, 1.27], "Si105": [8.83, 8.81, 6.04], "Si106": [4.71, 7.31, 9.63], "Si107": [1.38, 8.93, 0.37], "Si108": [10.0, 7.84, 8.69], "Si109": [8.15, 6.4, 5.68], "Si110": [8.03, 1.26, 10.16], "Si111": [4.7, 8.87, 3.36], "Mg112": [4.93, 6.43, 3.76]}}, "gap_in_hse06_ev": 4.19, "gap_in_r2scan_ev": 3.3, "levels": [{"charges": "0/−1", "above_valence_edge_in_hse06_ev": 1.08, "below_conduction_edge_in_hse06_ev": 3.1, "above_valence_edge_in_r2scan_ev": 0.18, "notes_on_hse06": ["Here a carrier lies mainly on the film's atoms beyond the defect's first neighbours at charge 0, in a trap that the film has anyway or that the defect made."]}, {"charges": "−1/−2", "above_valence_edge_in_hse06_ev": 0.72, "below_conduction_edge_in_hse06_ev": 3.46, "above_valence_edge_in_r2scan_ev": 0.53, "notes_on_hse06": ["Here the spin changes on the atoms beside the Mg, and hardly on the Mg itself."]}, {"charges": "0/−2", "above_valence_edge_in_hse06_ev": 0.9, "below_conduction_edge_in_hse06_ev": 3.28, "above_valence_edge_in_r2scan_ev": 0.35, "notes_on_hse06": ["Here a carrier lies mainly on the film's atoms beyond the defect's first neighbours at charge 0, in a trap that the film has anyway or that the defect made."]}], "vertical_levels": [{"from_charge": "−1", "to_charge": "−2", "above_valence_edge_in_hse06_ev": 1.6, "below_conduction_edge_in_hse06_ev": 2.58}], "states_in_hse06": [{"charge": "0", "unpaired_electrons": 2, "carriers": "some trapped elsewhere in the film", "lowest_of_the_charges_tried_at_fermi_levels": "below 0.90 eV", "formation_energy_in_r2scan_ev": 1.46, "bonds_of_the_added_Mg": "N at 1.97, N at 2.03, N at 2.16, N at 2.25 Å", "atoms_with_most_spin": [{"atom": "N22", "spin": 0.8, "from_the_added_atom_angstrom": 6.2, "bonds": "Si at 1.71, Si at 1.73 Å"}, {"atom": "N8", "spin": 0.76, "from_the_added_atom_angstrom": 3.4, "bonds": "Si at 1.70, Si at 1.71 Å"}, {"atom": "N54", "spin": 0.13, "from_the_added_atom_angstrom": 4.7, "bonds": "Si at 1.73, Si at 1.80, Si at 1.84 Å"}], "other_minima": [{"uncorrected_energy_over_this_in_hse06_ev": 0.09, "unpaired_electrons": 2}, {"uncorrected_energy_over_this_in_hse06_ev": 0.34, "unpaired_electrons": 2}, {"uncorrected_energy_over_this_in_hse06_ev": 0.49, "unpaired_electrons": 2}], "unpaired_electrons_tried_in_either_method": [0, 2], "starts": {"HSE06": 5, "r²SCAN": 26}, "largest_force_ev_per_angstrom": 0.039, "relaxed_positions_of_atoms_that_moved_over_0.15_angstrom": {"N8": [6.21, 8.52, 4.14], "N22": [6.92, 2.4, 9.95], "N26": [1.93, 4.59, 6.76], "N34": [4.44, 5.7, 5.9], "N35": [4.65, 3.56, 0.27], "N49": [3.83, 7.49, 2.78], "N51": [7.28, 6.13, 4.11], "N59": [5.55, 4.87, 2.51], "Si100": [3.37, 4.25, 5.92], "Mg112": [4.31, 5.77, 3.75]}}, {"charge": "−1", "unpaired_electrons": 1, "carriers": "on or beside the defect", "formation_energy_in_r2scan_ev": 1.65, "correction_included_in_hse06_ev": 0.23, "bonds_of_the_added_Mg": "N at 2.00, N at 2.06, N at 2.11, N at 2.12 Å", "atoms_with_most_spin": [{"atom": "N8", "spin": 0.58, "from_the_added_atom_angstrom": 2.1, "bonds": "Si at 1.70, Si at 1.72, Mg at 2.12 Å"}, {"atom": "N49", "spin": 0.28, "from_the_added_atom_angstrom": 2.1, "bonds": "Si at 1.69, Si at 1.72, Mg at 2.06 Å"}], "other_minima": [{"uncorrected_energy_over_this_in_hse06_ev": -0.46, "unpaired_electrons": 1, "carriers": "some trapped elsewhere in the film"}], "unpaired_electrons_tried_in_either_method": [1], "starts": {"HSE06": 4, "r²SCAN": 14}, "largest_force_ev_per_angstrom": 0.03, "relaxed_positions_of_atoms_that_moved_over_0.15_angstrom": {"N34": [4.48, 5.72, 5.93], "N49": [3.76, 7.61, 2.72], "N59": [5.58, 5.01, 2.57], "Si100": [3.41, 4.28, 5.88], "Mg112": [4.74, 6.24, 3.9]}}, {"charge": "−2", "unpaired_electrons": 0, "lowest_of_the_charges_tried_at_fermi_levels": "above 0.90 eV", "formation_energy_in_r2scan_ev": 2.17, "correction_included_in_hse06_ev": 0.87, "bonds_of_the_added_Mg": "N at 2.02, N at 2.05, N at 2.09, N at 2.15 Å", "unpaired_electrons_tried_in_either_method": [0], "starts": {"HSE06": 3, "r²SCAN": 9}, "largest_force_ev_per_angstrom": 0.004, "relaxed_positions_of_atoms_that_moved_over_0.15_angstrom": {"N8": [5.99, 8.14, 4.09], "N34": [4.49, 5.73, 5.9], "N49": [3.7, 7.6, 2.76], "N59": [5.57, 5.0, 2.57]}}]}